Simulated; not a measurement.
{"formula": "FeGeAsO", "space_group": "P4/nmm", "property": "magnetocrystalline anisotropy and orbital moments", "method": {"name": "r²SCAN with spin–orbit coupling, in the projected form, by second variation, summed by tetrahedra", "program": "dft", "known_error": "On 20 ferromagnetic metals in our tests, given their measured structures and orders, it had the measured easy direction for 16 and the anisotropy constant within a factor of two for 10, but another order can reverse its sign. r²SCAN has no unique form for spins that can tilt. On 60 random magnets with small cells, in the DFT code but with smearing, older PAW data and coarser k-meshes, the spin–orbit part in its multicollinear form, which we trust less, differed from the projected form's by a median of 21%, and had the other sign for 6. In the projected form, second variation came within 10% of self-consistent runs for 56 of the 58 of those that had both."}, "notes": ["These values belong to the calculated collinear order, which may well not be the real one, and another order would have others.", "In the calculated order, spins are opposed in half of the Fe–Fe pairs at 2.91 Å and in all at 4.12 Å. The real crystal's pattern can be another.", "The anisotropy is for 0 K, and includes the dipolar energy. We haven't tested the orbital moments against measurements.", "The remaining notes are on the crystal's structure and ground state.", "r²SCAN+rVV10 can give a metal moments that are too large, or that the real one lacks, and can choose the wrong order."], "caution": "The crystal's structure or ground state is in some doubt; see the notes after the results.", "values": {"anisotropy_constant_MJ_per_m3": -2.75, "anisotropy_energy_meV_per_magnetic_atom": -1.3, "easy_plane_at_right_angles_to": "c", "direction_is_clear_of_the_k_point_error": true, "orbital_moments_μB": {"spins along c": {"Fe": 0.013}, "spins along [110]": {"Fe": 0.063}}}, "structure": {"origin_choice": 2, "cell": {"a": 4.118, "c": 8.888}, "sites": [["Fe", "2c", 0.25, 0.25, 0.4969], ["Ge", "2a", 0.75, 0.25, 0], ["As", "2c", 0.25, 0.25, 0.8326], ["O", "2b", 0.75, 0.25, 0.5]], "relaxed_in": "r²SCAN+rVV10", "starting_structure": "a calculated one from the Open Quantum Materials Database"}, "ground_state": {"method": "r²SCAN+rVV10", "program": "dft", "energy_above_hull_meV_per_atom": 460, "magnetic_order": "antiferromagnetic"}, "notes_on_the_results": {"notes": ["Spin–orbit coupling is added to the collinear state by second variation. In r²SCAN the spin moments within atomic spheres are Fe ±3.38 μB.", "The spins lie in the plane at right angles to c. Along c they cost 1.29 meV per magnetic atom more, so K = −2.75 MJ/m³, to within about 0.01 from the k-points and how they are summed. Within the plane, [110] is easier than [1 −1 0] by 0.25 meV per magnetic atom. The order has less symmetry than the crystal, and these directions are for one of its domains.", "In meV per magnetic atom, the energy along [110] less that along c is made of −1.23 from spin–orbit coupling in second variation with smearing, +0.00 from removing the smearing and −0.06 from the dipolar fields between the atoms (without a sample's shape). Half the change in each element's spin–orbit energy is Fe −1.24, Ge +0.00, As −0.01, O +0.03. That splits what two elements cause together equally between them, and would add up to the first part if second order were exact.", "Orbital moments are means over a site's atoms, projected on orthogonalised (Löwdin) atomic orbitals, in second variation, and positive where parallel to the atom's spin.", "The dipolar part is summed over the spin density of the run without spin–orbit coupling. It leaves out each atom's field on itself, taking an atom to be all the points that lie nearest to it.", "In its projected form, r²SCAN sees the spin density only along the direction that is being tested, so a tilt of the spins away from that direction has no exchange field.", "The finest k-mesh has 1,176 points. The directions' energies are summed on it by tetrahedra, which have no smearing but converge more slowly with the k-mesh. The density, the spin and orbital moments and the elements' shares have a Gaussian smearing of 0.1 eV. The PAW data and the cutoff, of 594 eV, are the defaults of the DFT code.", "The remaining notes are on the crystal's structure and ground state.", "In its magnetic order, a distortion strains the crystal by up to 0.4%, which is averaged out in the structure that is given."]}, "run_times": {"this_property": ["r²SCAN single point (16 atoms, 147 k-points, spin-polarised): 21 s on 8 vCPUs (Intel Xeon).", "NumPy and SciPy, dipolar sum over the spin density: 7 s on 8 vCPUs (Intel Xeon).", "r²SCAN single point with force-theorem magnetic anisotropy, continued from the converged state (16 atoms, 147 k-points, 1,176-point k-mesh for the non-self-consistent bands, spin-polarised): 3.2 min on 8 vCPUs (Intel Xeon).", "Together these used 30 vCPU-minutes."]}}